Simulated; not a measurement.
{"formula": "Y2O2(O2)", "space_group": "C2/m", "property": "point defect", "of": {"defect": "C on O's site", "site": ["O", "4i", 0.4104, 0, 0.559]}, "method": {"name": "r²SCAN supercell at one k-point, searched from several starting structures in PBEsol, corrected for its size, and set against HSE06's band edges", "program": "VASP 6.6.1, with our DFT code for the band edges and the permittivity, and pydefect 0.10.1 for the correction", "known_error": "Twenty-four acceptors' levels were 0.26 eV from measured ones on average, and mostly too deep; formation energies were 0.5 eV off for Schottky and Frenkel pairs, nearly all in halides, and a like calculation of neutral oxygen vacancies was 0.8 eV off."}, "notes": ["The remaining notes are on the crystal's structure and ground state.", "The gap in r²SCAN is typically 20 to 30% too narrow, by our tests."], "caution": "Some of these results are doubtful; see the notes after them.", "structure": {"cell": {"a": 6.697, "b": 3.751, "c": 6.188, "beta": 96.79}, "sites": [["Y", "4i", 0.1875, 0, 0.2294], ["O", "4i", 0.1477, 0, 0.8546], ["O", "4i", 0.4104, 0, 0.559]], "relaxed_in": "r²SCAN", "starting_structure": "a calculated one from the Open Quantum Materials Database"}, "values": {"stable_charges": null, "transition_levels": null, "formation_energy_with_fermi_level_at_valence_band_top_eV": null, "formation_energy_with_fermi_level_in_mid_gap_eV": null}, "ground_state": {"method": "r²SCAN", "program": "our DFT code", "energy_above_hull_meV_per_atom": 1, "magnetic_order": "none"}, "notes_on_the_results": {"notes": ["Charges from +2 to −2 were calculated, in a supercell of 66 atoms whose images lie 9.6 Å apart. There, at one mean-value k-point, away from Γ, VASP relaxed 19 defect structures with PBEsol, and then, with r²SCAN, the best at each charge that the defect held. A relaxation stops, often at its first step in the second functional, once it is predicted to gain under 4 meV more in the first or 8 meV in the second, and that gain is counted. One that runs out of steps may have up to 50 meV left. The size correction (after Kumagai and Oba) uses a static permittivity of 10.9 to 12.3 by axis. Of two sites it is on the one that is lowest at a charge of −2, by 0.81 eV in PBEsol. Its other charges were started only there, and on another site its levels may differ.", "The band edges are HSE06's, by our DFT code, 5.7 eV apart. Aligned by the mean electrostatic potential, HSE06's valence-band top lies 0.85 eV below r²SCAN's, and its conduction-band bottom 0.55 eV above r²SCAN's, whose gap is 4.35 eV with the supercell's settings. Unless it is said below, a deep level stays put while those edges move, so its depth changes by that edge's shift.", "The defect's levels aren't settled, since at a charge of +2 a run didn't finish or didn't settle.", "The study goes on without counting those runs of the defect, so none of the numbers below is settled. As the Fermi level rises through the gap, the defect's charge goes from +2 to 0, then −1. (+2/0) lies 2.15 eV above the valence-band top and 3.60 eV below the conduction-band bottom. It takes more than one electron at once, but there the charge +1 lies 0.04 eV higher, so near that a negative U isn't shown. (0/−1) lies 3.46 eV above the valence-band top and 2.28 eV below the conduction-band bottom.", "At a charge of −1, with one unpaired electron and 50% of the atoms' spin on one C, it has 3 O at 1.34 to 1.42 Å, where O had 1 O at 1.48 Å (of which 1 O is now 3.74 Å away), and lies 2.6 Å off the site. At a charge of 0, it has 3 O at 1.27 to 1.31 Å, where O had 1 O at 1.48 Å (of which 1 O is now 3.83 Å away), and lies 2.7 Å off the site, and 3 O atoms have moved 0.6 to 0.8 Å off their sites. At a charge of +2, it has 3 O at 1.26 to 1.31 Å, where O had 1 O at 1.48 Å (of which 1 O is now 3.84 Å away), and lies 2.8 Å off the site, and one O atom has moved 0.8 Å off its site.", "Formation energy, not settled: 6.10 eV with the Fermi level in mid-gap (1.80 eV at the valence-band top and 3.81 eV at the conduction-band bottom), with chemical potentials, counted from the elements at 0 K, of −5.32 eV for C and −0.02 eV for O, in equilibrium with solid Y₂O₃ from the Materials Project and solid Y₂O₂(CO₃) (structure by analogy). By these energies the crystal can't form from O₂ at 1000 K and 1 bar (−1.10 eV for O), so the growth that needs the least of that gas is taken, whether or not it is the best.", "At a charge of −1 the defect can capture a hole from the valence-band top, which frees 3.46 eV. Its luminescence isn't settled, since its levels aren't, so these numbers are only for information. The atoms then move, by 2.5 amu^½ Å in mass-weighted distance, and give 1.91 eV to phonons, so the emission peaks at 1.55 eV. Of that relaxation, 0.29 eV is the correction for the cell's size, mostly for the ions' polarisation beyond it. The motion and its forces are only those within the cell. By the forces that set off that motion, the phonons' mean energy is 76 meV, and so the Huang–Rhys factor is 25. That makes the band 0.90 eV wide at half its height in the cold, and 0.95 eV at 300 K. The two states' parabolas cross 0.31 eV up, which is the classical barrier to capture without light. Any error in HSE06's gap passes into these energies.", "At a charge of +2 at least one starting structure didn't settle, or rearranged the whole cell, and is left out.", "At a charge of −1, 0 and +2 it has moved so far that it is really an interstitial beside a vacancy. Only the nearest neighbours are listed, so longer bonds may be left out."]}, "run_times": {"this_property": ["Our DFT code, r²SCAN single point (6 atoms, 120 k-points): 5 s on 4 vCPUs (AMD EPYC).", "Our DFT code, HSE06 single point with band energies (6 atoms, 75 k-points, bands at 10 k-points): 27 s on 16 vCPUs (AMD EPYC).", "Our DFT code, r²SCAN single point with band energies (6 atoms, 240 k-points, bands at 4 k-points): 6 s on 4 vCPUs (AMD EPYC).", "Our DFT code, r²SCAN DFPT Γ-point phonons, permittivity and Born charges with their ground state (6 atoms, 120 k-points, further k-points of its own for the field's response): 9 s on 16 vCPUs (AMD EPYC).", "pydefect, finite-size charge corrections, 19 runs: 2 to 3 s each on 4 vCPUs, summing to 42 s.", "Its runs, timed or not, include those on the perfect crystal, and any on an element, but not those behind its hull of competing phases."]}}